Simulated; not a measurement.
{"formula": "TaS3", "space_group": "C2/m", "property": "orbital make-up of the electronic states", "method": {"name": "r²SCAN+rVV10, with Löwdin's projections of the states", "program": "our DFT code", "known_error": "In our tests on 61 crystals, our DFT code and VASP agreed within 0.05 eV on a centre and 1 point on a share nine times in ten, but another choice of orbitals often changes a share by 10 to 60% of itself, and typically moves a centre by 0.1 eV, or by 0.3 for an early metal's d and 0.7 for a metal's p."}, "notes": ["Our DFT code projects the states on free atoms' orbitals, made orthogonal by Löwdin's method, and our own script averages over energy, so counts and shares are approximate.", "A shell's centre is the mean energy of the middle 80% of its filled states, over all its element's atoms, and its marks are the means around their 10% and 90% points. Its count includes its share of the bonds, so a formally empty shell has one too.", "Energies are from the Fermi level, and states are counted down to −17 eV. A shell may have gaps between its marks, so its centre is a mean and needn't be a level. Weight in a distant band can pull a mark far out, and the centre too.", "Densities of states are of both spins, and are converged to about 5%, except beside narrow peaks and in dips. Those at the Fermi level are averaged over about 0.1 eV, so beside a steep edge they take in its tail.", "The rest of the states lies in shells that aren't named, such as most elements' outer s, or in no orbital, as between the atoms. Most metals' empty p shells aren't projected on, so their neighbours' counts and shares take in part of that weight.", "These states are calculated without spin–orbit coupling, which would split Ta 5d."], "values": {"filled_shells": {"Ta 5d": {"electrons_per_atom": 3.7, "centre_eV": null, "lower_mark_eV": null, "upper_mark_eV": -1.6}, "S 3p": {"electrons_per_atom": 4.3, "centre_eV": -4.38, "lower_mark_eV": -7.0, "upper_mark_eV": -1.9}}, "states_at_the_fermi_level_per_eV_per_atom": 0.1, "mean_states_per_eV_per_atom_in_ranges_from_the_fermi_level": {"−1.5 to 0 eV": 0.14, "−0.3 to 0 eV": 0.11, "0 to 0.3 eV": 0.13, "0 to 1.5 eV": 0.32}, "shares_at_the_fermi_level_percent": {"Ta 5d": 63, "S 3p": 31, "the rest": 6}, "states_at_the_fermi_level_per_eV_per_atom_of_its_element": {"Ta 5d": 0.25, "S 3p": 0.041}}, "structure": {"cell": {"a": 20.053, "b": 3.348, "c": 15.174, "beta": 112.28}, "sites": [["Ta", "4i", 0.151, 0, 0.4506], ["Ta", "4i", 0.1511, 0, 0.9511], ["Ta", "4i", 0.3275, 0, 0.7882], ["S", "4i", 0.1033, 0, 0.269], ["S", "4i", 0.103, 0, 0.085], ["S", "4i", 0.2741, 0, 0.592], ["S", "4i", 0.269, 0, 0.26], ["S", "4i", 0.2738, 0, 0.9315], ["S", "4i", 0.3805, 0, 0.1831], ["S", "4i", 0.3794, 0, 0.4461], ["S", "4i", 0.4493, 0, 0.109], ["S", "4i", 0.45, 0, 0.589]], "relaxed_in": "r²SCAN+rVV10", "starting_structure": "a measured one from the Crystallography Open Database"}, "ground_state": {"method": "r²SCAN+rVV10", "program": "our DFT code", "energy_above_hull_meV_per_atom": 0, "magnetic_order": "none"}, "notes_on_the_results": {"notes": ["Part of Ta 5d lies far down, among the s bands, which pull its lower mark down to −11.4 eV, and can pull its centre too, which comes out at −4.67 eV, so neither is given as a value.", "Within 1.5 eV of the Fermi level the density of states, per eV and atom and averaged over about 0.1 eV, is highest (0.67) at +1.15 eV. Within 1.5 eV of the Fermi level it is lowest (0.046) at −0.80 eV."]}, "run_times": {"this_property": ["Our DFT code, r²SCAN+rVV10 single point with density of states (24 atoms, 11×11×11 k-mesh, 20×20×20 k-mesh for the density of states): 13 min on 16 vCPUs (AMD EPYC)."]}}